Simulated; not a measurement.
{"formula": "MgCd3Te4", "space_group": "I-42m", "property": "infrared spectrum", "method": {"name": "r²SCAN+rVV10, from the harmonic vibrations at Γ and the Born charges, with the response to a field in r²SCAN", "program": "dft", "known_error": "In our tests of r²SCAN on 200 measured infrared and Raman lines of 41 crystals, half of the frequencies were within 1.6% and nine in ten within 7%, soft ones worst, but no intensity was compared with a measurement."}, "notes": ["By symmetry, the optical modes are 2A1 + 2B1, seen in Raman spectra alone; 4B2 + 6E, seen in both Raman and infrared spectra; and A2, seen in neither.", "Only a few kinds of bond are examined in naming a mode's motion, so it may also stretch others.", "The lines are at their harmonic, transverse frequencies. Stability away from Γ wasn't calculated. Intensities are areas, averaged over directions and for a mole of the formula as it's written. A relative one has the largest as 100, and is null where symmetry forbids the line. Brackets give the direction of the field that is absorbed. Only the main shares of the kinetic energy are given.", "The values leave out spin–orbit coupling.", "The remaining notes are on the crystal's structure and ground state.", "The gap in r²SCAN+rVV10 is typically 20 to 30% too narrow, by our tests.", "With spin–orbit coupling a gap in r²SCAN+rVV10 is usually too narrow, so it needn't be nearer the real one than the gap without."], "caution": "Some of these results are doubtful; see the notes after them.", "structure": {"cell": {"a": 6.497, "c": 12.993}, "sites": [["Mg", "2a", 0, 0, 0], ["Cd", "2b", 0, 0, 0.5], ["Cd", "4d", 0, 0.5, 0.25], ["Te", "8i", 0.2472, 0.2472, 0.1237]], "relaxed_in": "r²SCAN+rVV10", "starting_structure": "a calculated one from the Alexandria database"}, "values": {"infrared_active_lines": 10, "strongest_line_cm-1": 247, "its_intensity_km_per_mol": 381, "total_intensity_km_per_mol": 1226, "highest_polar_longitudinal_frequency_cm-1": 264, "lines": [{"frequency_cm-1": 36, "symmetry": "E (⊥ c)", "relative_intensity": 0, "raman_active": true, "kinetic_energy": "Cd 54%, Te 44%"}, {"frequency_cm-1": 43, "symmetry": "B1", "relative_intensity": null, "raman_active": true, "kinetic_energy": "Cd 66%, Te 34%"}, {"frequency_cm-1": 53, "symmetry": "B2 (∥ c)", "relative_intensity": 0, "raman_active": true, "kinetic_energy": "Te 50%, Cd 41%"}, {"frequency_cm-1": 56, "symmetry": "E (⊥ c)", "relative_intensity": 1, "raman_active": true, "kinetic_energy": "Te 52%, Cd 43%"}, {"frequency_cm-1": 120, "symmetry": "A1", "relative_intensity": null, "raman_active": true, "kinetic_energy": "Te 100%"}, {"frequency_cm-1": 122, "symmetry": "A2", "relative_intensity": null, "raman_active": false, "kinetic_energy": "Te 100%"}, {"frequency_cm-1": 128, "symmetry": "E (⊥ c)", "relative_intensity": 23, "raman_active": true, "kinetic_energy": "Cd 78%, Te 20%", "motion": "stretches Cd–Te"}, {"frequency_cm-1": 129, "symmetry": "A1", "relative_intensity": null, "raman_active": true, "kinetic_energy": "Te 100%"}, {"frequency_cm-1": 136, "symmetry": "B2 (∥ c)", "relative_intensity": 27, "raman_active": true, "kinetic_energy": "Cd 77%, Te 23%", "motion": "stretches Cd–Te"}, {"frequency_cm-1": 142, "symmetry": "E (⊥ c)", "relative_intensity": 90, "raman_active": true, "kinetic_energy": "Te 53%, Cd 47%", "motion": "stretches Cd–Te"}, {"frequency_cm-1": 145, "symmetry": "B2 (∥ c)", "relative_intensity": 32, "raman_active": true, "kinetic_energy": "Te 57%, Cd 43%", "motion": "stretches Cd–Te"}, {"frequency_cm-1": 148, "symmetry": "E (⊥ c)", "relative_intensity": 0, "raman_active": true, "kinetic_energy": "Te 60%, Cd 40%", "motion": "stretches Cd–Te"}, {"frequency_cm-1": 155, "symmetry": "B1", "relative_intensity": null, "raman_active": true, "kinetic_energy": "Te 66%, Cd 34%", "motion": "stretches Cd–Te"}, {"frequency_cm-1": 247, "symmetry": "E (⊥ c)", "relative_intensity": 100, "raman_active": true, "kinetic_energy": "Mg 88%", "motion": "stretches Mg–Te"}, {"frequency_cm-1": 252, "symmetry": "B2 (∥ c)", "relative_intensity": 48, "raman_active": true, "kinetic_energy": "Mg 88%", "motion": "stretches Mg–Te"}]}, "ground_state": {"method": "r²SCAN+rVV10", "program": "dft", "energy_above_hull_meV_per_atom": 2, "magnetic_order": "none"}, "notes_on_the_results": {"notes": ["The second strongest line, at 142 cm⁻¹, is 90% as strong as the strongest, so a small error could make them change places.", "The Born charges, as means over directions and each element's atoms, are 1.91 for Mg, 2.19 for Cd and −2.12 for Te."]}, "run_times": {"this_property": ["r²SCAN+rVV10 finite-difference Γ-point phonons with their ground state (8 atoms, 75 k-points): 50 s on 16 vCPUs (AMD EPYC).", "r²SCAN DFPT permittivity and Born charges with their ground state (8 atoms, 75 k-points, 7×7×7 k-mesh for the density and further k-points of its own for the field's response): 45 s on 16 vCPUs (AMD EPYC).", "Together these used 25 vCPU-minutes."]}}